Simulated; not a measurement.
{"formula": "Tl3AtF2", "space_group": "P2_1/m", "property": "band gap", "method": {"name": "HSE06, without phonons or spin–orbit coupling, but for the values that name the coupling", "program": "dft", "known_error": "In our tests on ten halides of Tl or Pb, HSE06 without spin–orbit coupling missed the measured gap by 0.3 eV on average, either way."}, "notes": ["The change that spin–orbit coupling makes to the gap is from HSE06 made self-consistent with it.", "In our tests on five halides of Tl or Pb, HSE06's gap with the coupling was 0.4 to 1.0 eV narrower than the measured one.", "Coordinates of k are in the reciprocal axes of the conventional cell.", "The remaining notes are on the crystal's structure and ground state.", "Nearly all the compounds of At from which the hull is built are copies of like elements' compounds, so a missing competing phase is likelier than usual.", "Spin–orbit coupling, left out unless a result names it, is strong in At. In our r²SCAN tests it raised four astatides' formation energies by 0.2 eV per At atom, lowered KAtF₄'s by as much, and narrowed the astatides' gaps by up to 0.9 eV."], "structure": {"cell": {"a": 7.253, "b": 6.287, "c": 7.385, "beta": 98.66}, "sites": [["Tl", "2e", 0.123, 0.25, 0.4499], ["Tl", "2e", 0.17, 0.25, 0.9354], ["Tl", "2e", 0.6273, 0.25, 0.7978], ["At", "2e", 0.625, 0.25, 0.3219], ["F", "4f", 0.0978, 0.5028, 0.1944]], "relaxed_in": "r²SCAN+rVV10", "starting_structure": "a guess, made by putting other elements into another crystal's structure, with its cell estimated from like compounds, by learned potentials and a fit to DFT's volumes"}, "values": {"band_gap_eV": 2.76, "gap_type": "indirect", "valence_top_at": "zone-boundary point k = (0.5, 0, −0.5)", "conduction_bottom_at": "zone-boundary point k = (0, 0, 0.5)", "least_direct_gap_eV": 2.97, "least_direct_gap_at": "zone-boundary point k = (0, 0, 0.5)", "band_gap_with_spin_orbit_eV": 2.02, "least_direct_gap_with_spin_orbit_eV": 2.07}, "ground_state": {"method": "r²SCAN+rVV10", "program": "dft", "energy_above_hull_meV_per_atom": 3, "band_gap_eV": 2.43, "band_gap_with_spin_orbit_eV": 1.73, "magnetic_order": "none"}, "run_times": {"this_property": ["HSE06 single point with band energies, 2 runs (12 atoms): 19 s (36 k-points, bands at 10 k-points) and 28 s (18 k-points, bands at 2 k-points) on 16 vCPUs.", "HSE06+SOC single point with band energies (12 atoms, 18 k-points, bands at 2 k-points): 5.7 min on 32 vCPUs (Intel Xeon).", "Together these used 3.2 vCPU-hours."]}}